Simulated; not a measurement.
{"formula": "NaSrB12", "space_group": "Fm-3m", "property": "relaxed structure and formation energy", "method": {"name": "r²SCAN", "program": "dft", "known_error": "On alloys and other crystals with few anions or none in our tests, it missed measured formation enthalpies by 0.05 eV per atom and volumes by 1.5% on average. Its competing phases and elements may have used any of our builds. Put on one zero, their energies agreed within 0.13 meV per atom in nine of ten, but about one magnetic run in fifty ended in another state."}, "notes": ["A learned potential took the relaxation's first steps, and DFT finished it. No distortion of lower symmetry was looked for, except any that an order of spins or orbitals brings, so the crystal may be unstable against one.", "The hull is built from a list of measured and predicted phases of these elements, in the same method. Most of those were relaxed by a learned potential and then loosely by DFT, which in a few left the potential's cell as it was.", "The states at the Fermi level are averaged over about 0.1 eV.", "Our list of phases has no other structure of this formula, so none was compared."], "structure": {"cell": {"a": 8.336}, "sites": [["Na", "4a", 0, 0, 0], ["Sr", "4b", 0.5, 0.5, 0.5], ["B", "48g", 0.1001, 0.25, 0.25]], "relaxed_in": "r²SCAN", "before_relaxation": {"source": "a calculated one from the Alexandria database", "space_group": "Fm-3m", "cell": {"a": 8.364}, "sites": [["Na", "4a", 0, 0, 0], ["Sr", "4b", 0.5, 0.5, 0.5], ["B", "48g", 0.1001, 0.25, 0.25]]}}, "values": {"formation_energy_eV_per_atom": -0.307, "energy_above_hull_meV_per_atom": 6, "cohesive_energy_eV_per_atom": 5.82, "band_gap_eV": 0.0, "states_at_fermi_level_per_eV_per_atom": 0.11, "unenhanced_sommerfeld_coefficient_mJ_per_K2_per_mol_of_atoms": 0.25, "density_g_per_cm3": 2.76, "volume_Å3_per_atom": 10.34, "magnetic_order": "none", "dimensions_of_bonding": 3, "is_polar": false, "nearest_neighbours_Å": {"B–B": 1.67, "Na–B": 3.06, "Sr–B": 3.06}, "neighbours": {"Na": "24 B at 3.06 Å", "Sr": "24 B at 3.06 Å", "B": "5 B (1 at 1.67 and 4 at 1.77 Å), 2 Na at 3.06 Å and 2 Sr at 3.06 Å"}, "lowest_mixture_of_other_formulas": [{"formula": "SrB6", "space_group": "Pm-3m", "share_of_atoms": 0.5, "formation_energy_eV_per_atom": -0.527, "structure_is_from": "the Materials Project"}, {"formula": "Na3B20", "space_group": "Cmmm", "share_of_atoms": 0.448, "formation_energy_eV_per_atom": -0.097, "structure_is_from": "the Materials Project"}, {"formula": "NaB3", "space_group": "P4/mbm", "share_of_atoms": 0.052, "formation_energy_eV_per_atom": -0.109, "structure_is_by_analogy": true}], "energy_above_that_mixture_meV_per_atom": 6}, "notes_on_the_results": {"notes": ["The formation energy is relative to bcc Na, fcc Sr (ferromagnetic in r²SCAN, unlike the real metal; the moments lower that metal by about 8 meV per Sr atom) and α-rhombohedral B.", "The relaxed crystal is itself among the listed phases, one from Alexandria.", "No moments survive from a start with parallel spins.", "Its Fermi level lies about 0.9 eV below a gap of about 0.5 eV, with 1 hole between them for every 14 atoms."]}, "run_times": {"relaxation_and_ground_state": ["The learned potential PET-MAD, first guess at the structure, which DFT may not use (14 atoms): 10 s on 4 vCPUs (AMD EPYC).", "r²SCAN single point, 3 runs (14 atoms): from 3 s (4×4×4 k-mesh, spin-polarised) to 4 s (6×6×6 k-mesh, spin-polarised, light settings) on 4 vCPUs (AMD EPYC), summing to 10 s.", "r²SCAN relaxation (14 atoms, 7×7×7 k-mesh, 6 steps): 8 s on 4 vCPUs (AMD EPYC).", "r²SCAN relaxation (14 atoms, 9×9×9 k-mesh, 2 steps): 9 s on 16 vCPUs (Intel Xeon).", "r²SCAN single point with band energies (14 atoms, 7×7×7 k-mesh, bands at 68 k-points): 7 s on 4 vCPUs (AMD EPYC).", "Together these used 4.7 vCPU-minutes."]}}